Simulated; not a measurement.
{"formula": "Cs2Ag2ZrTe4", "space_group": "C222", "property": "band gap", "method": {"name": "HSE06, without phonons or spin–orbit coupling, but for the values that name the coupling", "program": "dft", "known_error": "In our tests on nine compounds of Cu with an early transition metal, HSE06 was usually too wide, by 0.3 eV on average, and in two such oxides of Ag it was within 0.25."}, "notes": ["The change that spin–orbit coupling makes to the gap is from HSE06 made self-consistent with it.", "Coordinates of k are in the reciprocal axes of the conventional cell."], "values": {"band_gap_eV": 1.98, "gap_type": "indirect", "valence_top_at": "zone-boundary point k = (0, 0, 0.5)", "conduction_bottom_at": "zone-boundary point k = (0, 1, 0)", "least_direct_gap_eV": 2.32, "least_direct_gap_at": "zone-boundary point k = (0, 0, 0.5)", "band_gap_with_spin_orbit_eV": 1.95, "least_direct_gap_with_spin_orbit_eV": 2.29}, "structure": {"cell": {"a": 6.547, "b": 15.207, "c": 6.543}, "sites": [["Cs", "4k", 0.25, 0.25, 0.2601], ["Ag", "2a", 0, 0, 0], ["Ag", "2c", 0.5, 0, 0.5], ["Zr", "2b", 0, 0.5, 0], ["Te", "8l", 0.2429, 0.3943, 0.7582]], "relaxed_in": "r²SCAN+rVV10", "starting_structure": "a measured one from the Crystallography Open Database"}, "ground_state": {"method": "r²SCAN+rVV10", "program": "dft", "energy_above_hull_meV_per_atom": 0, "band_gap_eV": 1.59, "band_gap_with_spin_orbit_eV": 1.57, "magnetic_order": "none"}, "run_times": {"this_property": ["HSE06 single point with band energies, 2 runs (9 atoms): 23 s (3×3×3 k-mesh, bands at 2 k-points) and 61 s (36 k-points, bands at 4 k-points) on 16 vCPUs.", "HSE06+SOC single point with band energies (9 atoms, 3×3×3 k-mesh, bands at 2 k-points): 87 s on 32 vCPUs (AMD EPYC).", "Together these used 69 vCPU-minutes."]}}